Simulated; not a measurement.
{"formula": "Ta2As", "space_group": "Pnnm", "property": "surface energy and work function", "of": {"face": "(0 1 0)", "termination": "Ta, with TaAs at 0.59 Å beneath it as cut"}, "method": {"name": "r²SCAN on a slab", "program": "dft", "known_error": "In our r²SCAN tests, work functions were 0.2 eV too low on average and up to 0.7 (37 faces of 16 crystals), and five elements' mean surface energies within 21% of measurement; compounds' are untested."}, "notes": ["The surface stress is rough: in our test on one face of a metal, it went from 0.8 to 1.9 N/m with the mesh and the thickness.", "The cut breaks 29.1 Ta–As (2.58 to 2.82 Å) and 24.2 Ta–Ta (3.08 to 3.54 Å) bonds per nm², for the two new faces together.", "The slab is bare and stoichiometric. A learned potential (PET-OMat) chose its cut and starting positions, from which r²SCAN relaxed it. A reconstruction may have been missed, and no other thickness was tried.", "The values leave out spin–orbit coupling."], "structure": {"cell": {"a": 11.883, "b": 14.802, "c": 3.476}, "sites": [["Ta", "4g", 0.0274, 0.1099, 0], ["Ta", "4g", 0.0873, 0.5792, 0], ["Ta", "4g", 0.307, 0.7034, 0], ["Ta", "4g", 0.3585, 0.4776, 0], ["Ta", "4g", 0.386, 0.9279, 0], ["Ta", "4g", 0.4173, 0.2432, 0], ["As", "4g", 0.0768, 0.2962, 0], ["As", "4g", 0.1891, 0.8494, 0], ["As", "4g", 0.2524, 0.0816, 0]], "relaxed_in": "r²SCAN", "starting_structure": "a calculated one from the Materials Project", "slab": {"atoms": 36, "thickness_A": 14.8, "surface_cell": {"a": 3.48, "b": 11.88, "gamma": 90.0}}}, "values": {"surface_energy_J_per_m2": 1.99, "work_function_eV": 4.5, "tensile_surface_stress_averaged_over_directions_N_per_m": 2.6, "outer_atoms_move_out_from_slab_middle_A": {"Ta": -0.35}}, "ground_state": {"method": "r²SCAN", "program": "dft", "energy_above_hull_meV_per_atom": 11, "magnetic_order": "none"}, "run_times": {"this_property": ["The learned potential PET-OMat, first guess at the structure, which DFT may not use (36 atoms): 10 s on 4 vCPUs (AMD EPYC).", "The learned potential PET-OMat, screening and relaxations of candidate slabs, 4 runs: from 74 s (at most 112 atoms, 1 face) to 6.5 min (at most 112 atoms, 10 faces) on 16 vCPUs (AMD EPYC), summing to 12 min.", "r²SCAN relaxation in a fixed cell, 5 runs (cell with vacuum): from 80 s (36 atoms, 44 k-points, 6 steps) to 8.4 min (72 atoms, 22 k-points, 6 steps) on 16 vCPUs, summing to 17 min.", "r²SCAN single point, 9 runs: from 40 s (36 atoms, 80 k-points, cell with vacuum) to 4.0 min (72 atoms, 32 k-points, cell with vacuum) on 16 vCPUs, summing to 19 min.", "Together these used 13 vCPU-hours.", "These runs were for 5 cuts of its faces together."]}}